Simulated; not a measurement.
{"guest": "As", "face": "RuAl(100)", "about": "As in place of Al, from the face inwards. That bears on whether it gathers at the face of a growing film of RuAl, or is buried in it. The face was cut from the crystal with a = 2.99 Å, with Al outermost.", "method": "Plane-wave PAW DFT in VASP 6.6.1, with its usual datasets at 450 eV. rev-vdW-DF2 made the structures, from the proposals of the learned potential PET-MAD. RPBE, BEEF-vdW and r²SCAN+rVV10 are single points on those, with all lengths scaled to each one's own lattice. The face is an ideal one, in a small cell with no other defect, and energies are electronic unless they say otherwise. The slab is Al40Ru32, 11.8 Å thick with its lowest 24 atoms held, in a cell of 0.72 nm² by 25.5 Å. Its k-mesh is 3×3 for structures and 4×4 shifted for energies, which are extrapolated from a Gaussian smearing of 0.2 eV, and have a dipole correction. The slab's runs have no spin, and each state was tested for a magnet from one start in rev-vdW-DF2. Against rev-vdW-DF2's, lengths are +1.0% in RPBE, +0.6% in BEEF-vdW, -0.4% in r²SCAN+rVV10. The guest is counted from AsH3 less 3/2 H2, in the gas, and the atom that it replaces from solid Al, which needn't be in equilibrium with this compound.", "search": "One Al atom was replaced in each of 3 of its planes. At each site, PET-MAD relaxed 32 starts up to 1.5 Å off the site, and DFT the lowest one or two that stayed within 2.4 Å of it and left the other atoms on theirs. Any structure in which whole planes of the film had slid was set aside, even if lower, since these values are for the unfaulted film. The guest may be lower between the atoms, on top of the face, or where a neighbour has filled the site, none of which is sought here, and nor is any barrier.", "known_errors": ["Our check against measurements, mostly quoted ones, had only lone atoms in pure metals, with no halogen and only two on a lattice site. It added the interstitials' zero-point energies. For the deepest H's energy against the enthalpy of solution in the bulk, in 14 cases (H), rev-vdW-DF2 was off by a mean 0.11 eV (24% of their mean size), and by 21% in the changes between them, which met our mark. The first figure is 42% in RPBE, 52% in BEEF-vdW and 23% in r²SCAN+rVV10. For the face's state against the deepest, beside the enthalpy of segregation, in 15 cases (C, S, Si and H), rev-vdW-DF2 was off by a mean 0.29 eV (23% of their mean size), and by 56% in the changes between them, which missed our mark. The first figure is 25% in RPBE, 25% in BEEF-vdW and 30% in r²SCAN+rVV10. Those on a lattice site were off by 0.70 eV (50%) and 0.75 eV (79%), against measurements that we had marked beforehand as weak.", "In random samples, the differences between a case's states and tops moved by a mean 0.01 eV (1% of their mean size) and at most 0.10 eV, in 174 cases, with two more k-points each way in rev-vdW-DF2. Lone atoms' formation energies then moved by a mean 0.01 eV (1% of their mean size) and at most 0.14 eV, in 171 cases. The Bader charges' grid wasn't tested.", "Our DFT code, a second code with its own datasets, differed on the energies between states and tops by a mean 0.02 eV (1% of their mean size) and at most 0.14 eV, in 122 cases, and in r²SCAN+rVV10 by a mean 0.02 eV (1% of their mean size) and at most 0.15 eV, in 122 cases. It didn't repeat the formation energies.", "On lattice sites, a larger slab moved those differences in rev-vdW-DF2 by a mean 0.11 eV (13% of their mean size) and at most 0.53 eV, in 18 cases, and the formation energies by a mean 0.09 eV (5% of their mean size) and at most 0.59 eV, in 20 cases.", "Between the atoms, a larger slab moved those differences in rev-vdW-DF2 by a mean 0.08 eV (4% of their mean size) and at most 0.37 eV, in 9 cases, and the formation energies by a mean 0.05 eV (4% of their mean size) and at most 0.20 eV, in 9 cases.", "With three times the starts, on the same potential, 1 of 119 states and 1 of 15 tops were new or over 0.05 eV lower."], "sites": [{"site_under_the_outermost_atoms_Å": 0.0, "the_guest_lies": "in the site", "formation_energy_eV": {"rev-vdW-DF2": -0.66, "RPBE": -0.27, "BEEF-vdW": -0.6, "r²SCAN+rVV10": -0.44, "range": "0.39 eV, 79% of their mean size", "signs": "agree"}, "energy_over_that_at_5.8_Å_eV": {"rev-vdW-DF2": -0.46, "RPBE": -0.58, "BEEF-vdW": -0.59, "r²SCAN+rVV10": -0.38, "range": "0.21 eV, 42% of their mean size", "signs": "agree"}, "in_rev-vdW-DF2": {"move_off_the_site_Å": 0.32, "height_over_the_clean_face's_outermost_atoms_Å": 0.32, "nearest_neighbours_Å": {"Ru": [2.57, 2.57, 2.57, 2.57], "Al": [3.05, 3.05, 3.05, 3.05]}, "bader_charge_e": -0.18, "largest_move_of_a_film_atom_Å": 0.07, "it_and_its_neighbours_Å": "As 0.00 0.00 0.32; Ru 2.07 0.00 -1.20; Ru 0.00 2.07 -1.20; Ru -2.07 0.00 -1.20; Ru 0.00 -2.07 -1.20; Al 2.15 -2.15 0.00; Al -2.15 -2.15 0.00; Al -2.15 2.15 0.00; Al 2.15 2.15 0.00"}}, {"site_under_the_outermost_atoms_Å": 2.8, "the_guest_lies": "in the site", "formation_energy_eV": {"rev-vdW-DF2": 0.09, "RPBE": 0.61, "BEEF-vdW": 0.29, "r²SCAN+rVV10": 0.28, "range": "0.52 eV, 164% of their mean size", "signs": "agree"}, "energy_over_that_at_5.8_Å_eV": {"rev-vdW-DF2": 0.29, "RPBE": 0.3, "BEEF-vdW": 0.31, "r²SCAN+rVV10": 0.34, "range": "0.05 eV, 16% of their mean size", "signs": "agree"}, "in_rev-vdW-DF2": {"move_off_the_site_Å": 0.01, "height_over_the_clean_face's_outermost_atoms_Å": -2.83, "nearest_neighbours_Å": {"Ru": [2.53, 2.53, 2.53, 2.53, 2.59, 2.59, 2.59, 2.59], "Al": [2.92, 3.03, 3.06, 3.06, 3.06, 3.06]}, "bader_charge_e": -0.01, "largest_move_of_a_film_atom_Å": 0.09, "it_and_its_neighbours_Å": "As 0.00 0.00 -2.83; Ru 2.08 0.00 -4.27; Ru 0.00 -2.08 -4.27; Ru -2.08 0.00 -4.27; Ru 0.00 2.08 -4.27; Ru 0.00 2.08 -1.28; Ru 0.00 -2.08 -1.29; Ru -2.08 0.00 -1.29; Ru 2.08 0.00 -1.29; Al 0.00 0.00 0.09; Al 0.00 0.00 -5.86; Al -2.17 2.17 -2.82; Al 2.17 -2.17 -2.82; Al 2.17 2.17 -2.82; Al -2.17 -2.17 -2.82"}}, {"site_under_the_outermost_atoms_Å": 5.8, "the_guest_lies": "in the site", "formation_energy_eV": {"rev-vdW-DF2": -0.2, "RPBE": 0.31, "BEEF-vdW": -0.01, "r²SCAN+rVV10": -0.06, "range": "0.51 eV, 352% of their mean size", "signs": "differ"}, "in_rev-vdW-DF2": {"move_off_the_site_Å": 0.01, "height_over_the_clean_face's_outermost_atoms_Å": -5.78, "nearest_neighbours_Å": {"Ru": [2.54, 2.54, 2.54, 2.54, 2.55, 2.55, 2.55, 2.55], "Al": [2.99, 3.03, 3.06, 3.06, 3.06, 3.06]}, "bader_charge_e": 0.02, "largest_move_of_a_film_atom_Å": 0.07, "it_and_its_neighbours_Å": "As 0.00 0.00 -5.78; Ru 2.08 0.00 -4.32; Ru 0.00 -2.08 -4.32; Ru -2.08 0.00 -4.32; Ru 0.00 2.08 -4.32; Ru 0.00 2.08 -7.25; Ru -2.08 0.00 -7.25; Ru 0.00 -2.08 -7.25; Ru 2.08 0.00 -7.25; Al 0.00 0.00 -8.78; Al 0.00 0.00 -2.75; Al 2.17 -2.17 -5.79; Al -2.17 -2.17 -5.79; Al 2.17 2.17 -5.79; Al -2.17 2.17 -5.79"}}], "run_times": ["rev-vdW-DF2 single points on a crystal at several volumes in VASP, 2 runs (1 to 2 atoms): 364 to 379 s each on 16 vCPUs (AMD EPYC).", "RPBE single points on a crystal at several volumes in VASP, 2 runs (1 to 2 atoms): 19 to 29 s each on 16 vCPUs (AMD EPYC).", "BEEF-vdW single points on a crystal at several volumes in VASP, 2 runs (1 to 2 atoms): 347 to 378 s each on 16 vCPUs (AMD EPYC).", "r²SCAN+rVV10 single points on a crystal at several volumes in VASP, 2 runs (1 to 2 atoms): 96 to 100 s each on 16 vCPUs (AMD EPYC).", "a search with the learned potential PET-MAD, 4 runs (72 atoms): 42 to 71 s each on 16 vCPUs (AMD EPYC).", "rev-vdW-DF2 relaxation of a slab in VASP, with the learned potential PET-MAD choosing the steps, 5 runs (72 atoms): 581 to 1,344 s each on 16 vCPUs (AMD EPYC, Intel Xeon).", "rev-vdW-DF2 single point on a slab in VASP, with Bader's charges by critic2, 4 runs (72 atoms): 554 to 844 s each on 16 vCPUs (AMD EPYC).", "RPBE, BEEF-vdW and r²SCAN+rVV10 single points on a slab in VASP, 4 runs (72 atoms): 1,945 to 4,147 s each on 16 vCPUs (AMD EPYC, Intel Xeon).", "rev-vdW-DF2 test for spin in VASP, 4 runs (72 atoms): 1,320 to 2,246 s each on 16 vCPUs (AMD EPYC).", "rev-vdW-DF2 relaxation of a molecule, and its single points in four functionals, in VASP, 2 runs (2 to 4 atoms): 132 to 254 s each on 16 vCPUs (AMD EPYC)."]}